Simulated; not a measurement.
{"formula": "Mg8Au2Ga3", "space_group": "Cmmm", "property": "orbital make-up of the electronic states", "method": {"name": "r²SCAN, with Löwdin's projections of the states", "program": "our DFT code", "known_error": "In our tests on 61 crystals, our DFT code and VASP agreed within 0.05 eV on a centre and 1 point on a share nine times in ten, but another choice of orbitals often changes a share by 10 to 60% of itself, and typically moves a centre by 0.1 eV, or by 0.3 for an early metal's d and 0.7 for a metal's p."}, "notes": ["Our DFT code projects the states on free atoms' orbitals, made orthogonal by Löwdin's method, and our own script averages over energy, so counts and shares are approximate.", "A shell's centre is the mean energy of the middle 80% of its filled states, over all its element's atoms, and its marks are the means around their 10% and 90% points. Its count includes its share of the bonds, so a formally empty shell has one too.", "Energies are from the Fermi level, and states are counted down to −12 eV, or −17 for Ga 4s and Ga 4p. A shell may have gaps between its marks, so its centre is a mean and needn't be a level. Weight in a distant band can pull a mark far out, and the centre too.", "Densities of states are of both spins, and are converged to about 5%, except beside narrow peaks and in dips. Those at the Fermi level are averaged over about 0.1 eV, so beside a steep edge they take in its tail.", "These states are calculated without spin–orbit coupling, which would split Au 5d."], "caution": "Some of these results are doubtful; see the notes after them.", "structure": {"cell": {"a": 9.11, "b": 13.06, "c": 4.556}, "sites": [["Mg", "4i", 0, 0.1288, 0], ["Mg", "4i", 0, 0.3668, 0], ["Mg", "8q", 0.2577, 0.3697, 0.5], ["Au", "4j", 0, 0.2519, 0.5], ["Ga", "2c", 0.5, 0, 0.5], ["Ga", "4g", 0.2493, 0, 0]], "relaxed_in": "r²SCAN", "starting_structure": "a calculated one from the Alexandria database"}, "values": {"filled_shells": {"Au 5d": {"electrons_per_atom": 9.8, "centre_eV": -5.27, "lower_mark_eV": -5.6, "upper_mark_eV": -4.8}, "Ga 4s": {"electrons_per_atom": 1.6, "centre_eV": -6.07, "lower_mark_eV": -8.7, "upper_mark_eV": -1.8}, "Ga 4p": {"electrons_per_atom": 3.3, "centre_eV": -2.42, "lower_mark_eV": -6.1, "upper_mark_eV": -0.4}}, "states_at_the_fermi_level_per_eV_per_atom": 0.33, "mean_states_per_eV_per_atom_in_ranges_from_the_fermi_level": {"−1.5 to 0 eV": 0.37, "−0.3 to 0 eV": 0.37, "0 to 0.3 eV": 0.34, "0 to 1.5 eV": 0.32}, "shares_at_the_fermi_level_percent": {"Ga 4p": 44, "Ga 4s": 5, "Au 5d": 1, "the rest": 50}, "states_at_the_fermi_level_per_eV_per_atom_of_its_element": {"Au 5d": 0.027, "Ga 4s": 0.077, "Ga 4p": 0.63}}, "ground_state": {"method": "r²SCAN", "program": "our DFT code", "energy_above_hull_meV_per_atom": 57, "magnetic_order": "none"}, "notes_on_the_results": {"notes": ["Within 1.5 eV of the Fermi level the density of states, per eV and atom and averaged over about 0.1 eV, is highest (0.40) at −0.60 eV. Within 1.5 eV of the Fermi level it is lowest (0.23) at the upper end of that range.", "The rest of the states lies in shells that aren't named, such as most elements' outer s, or in no orbital, as between the atoms. At the Fermi level it is so large that the named shells are a poor description. Most metals' empty p shells aren't projected on, so their neighbours' counts and shares take in part of that weight."]}, "run_times": {"this_property": ["Our DFT code, r²SCAN single point with density of states (13 atoms, 200 k-points, 1,215-point k-mesh for the density of states): 42 s on 16 vCPUs (AMD EPYC)."]}}